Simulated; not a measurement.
{"formula": "Zr3Ni4Sb2As2", "space_group": "I-42m", "property": "band gap under pressure", "method": {"name": "r²SCAN, from cells of slightly less and more volume with the shape and atoms relaxed, at 0 K", "program": "dft", "known_error": "In our tests of r²SCAN on nine mostly stiff crystals without moments, the gap's dE/d ln V was on average 1.0 eV from the measured one and its dE/dP 7 meV per GPa, though a soft crystal's error per GPa can be many times that."}, "notes": ["The slopes leave out spin–orbit coupling, which can change them."], "caution": "Some of these results are doubtful; see the notes after them.", "structure": {"cell": {"a": 5.995, "c": 11.486}, "sites": [["Zr", "2a", 0, 0, 0], ["Zr", "4d", 0, 0.5, 0.25], ["Ni", "8i", 0.2433, 0.2433, 0.1225], ["Sb", "4e", 0, 0, 0.2653], ["As", "4c", 0, 0.5, 0]], "relaxed_in": "r²SCAN", "starting_structure": "a calculated one from the Open Quantum Materials Database"}, "values": {"gap_slope_with_pressure_meV_per_GPa": -1.0, "gap_slope_with_log_volume_eV": 0.13, "least_direct_gap_slope_with_log_volume_eV": -0.37, "hydrostatic_bulk_modulus_GPa": 122}, "ground_state": {"method": "r²SCAN", "program": "dft", "energy_above_hull_meV_per_atom": 70, "band_gap_eV": 0.6, "band_gap_with_spin_orbit_eV": 0.59, "magnetic_order": "none"}, "notes_on_the_results": {"notes": ["With 2% less and more volume (steps of 0.02 in ln V), and the shape and atoms relaxed, the pressure changes by +2.55 and −2.32 GPa, which is a bulk modulus of 122 GPa. Each 1% of volume changes a by 0.33% and c by 0.34%.", "The r²SCAN gap changes by −3 meV when squeezed and by +2 meV when stretched, so dE/d ln V is 0.13 eV and dE/dP is −1.0 meV per GPa.", "The least direct gap changes by +7 meV when squeezed and by −8 meV when stretched, so its dE/d ln V is −0.37 eV and its dE/dP is 3.1 meV per GPa.", "A slope of under 1 eV in the volume is within the method's error, so even its sign is unsure.", "The remaining notes are on the crystal's structure and ground state.", "Without spin–orbit coupling, a narrow gap in r²SCAN of a compound of Sb, Te, Hg or Tl can be too wide as well as too narrow."]}, "run_times": {"this_property": ["r²SCAN relaxation in a fixed cell, 5 runs (11 atoms, 200 k-points): from 8 s (1 step) to 16 s (4 steps) on 16 vCPUs (AMD EPYC), summing to 60 s.", "r²SCAN single point with band energies, 3 runs (11 atoms, bands at 37 k-points): from 20 s (5×5×5 k-mesh) to 26 s (147 k-points) on 4 vCPUs (AMD EPYC), summing to 71 s.", "Together these used 21 vCPU-minutes."]}}